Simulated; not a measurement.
{"formula": "LiMnAlF6", "space_group": "P-31c", "property": "relaxed structure and formation energy", "method": {"name": "r²SCAN+U (U = 1.7 eV on Mn)", "program": "dft", "known_error": "On oxides and halides with a U in our tests, it missed measured formation enthalpies by 0.03 eV per atom and volumes by 1% on average. Its competing phases and elements may have used any of our builds. Put on one zero, their energies agreed within 0.13 meV per atom in nine of ten, but about one magnetic run in fifty ended in another state."}, "notes": ["A learned potential took the relaxation's first steps, and DFT finished it. No distortion of lower symmetry was looked for, except any that an order of spins or orbitals brings, so the crystal may be unstable against one.", "The hull is built from a list of measured and predicted phases of these elements, in the same method. Most of those were relaxed by a learned potential and then loosely by DFT, which in a few left the potential's cell as it was.", "The energies of the metals with a U, and of O₂, F₂ and Cl₂, each have a shift that is fitted to measured formation enthalpies.", "In our tests on fluorides of Cr and Co, the method favoured the metal's higher valence by about 0.2 eV per metal atom, which bears on the energy above the hull.", "The formation energy is relative to bcc Li, Mn's fitted energy, fcc Al and F₂'s fitted energy.", "Our list of phases has no other structure of this formula, so none was compared.", "In our tests on five chlorides and bromides, the gap in r²SCAN with a U was up to 1.5 eV too narrow. We have tested no fluoride, whose gap may be several eV too narrow.", "r²SCAN+U can choose the wrong magnetic order, or give one to a crystal that really has none."], "caution": "Some of these results are doubtful; see the notes after them.", "values": {"formation_energy_eV_per_atom": -3.446, "energy_above_hull_meV_per_atom": 0, "band_gap_eV": 5.61, "gap_is_direct": true, "least_direct_gap_eV": 5.61, "density_g_per_cm3": 3.53, "volume_Å3_per_atom": 10.6, "magnetic_order": "antiferromagnetic", "kind_of_order_is_decided_in_this_method": false, "net_moment_μB_per_formula_unit": 0.0, "dimensions_of_bonding": 3, "is_polar": false, "nearest_neighbours_Å": {"Al–F": 1.81, "Li–F": 1.98, "Mn–F": 2.14}, "neighbours": {"Li": "6 F at 1.98 Å [LiF₆ octahedron, angles 78 to 96°]", "Mn": "6 F at 2.14 Å [MnF₆ octahedron]", "Al": "6 F at 1.81 Å [AlF₆ octahedron]", "F": "1 Al at 1.81 Å, 1 Li at 1.98 Å and 1 Mn at 2.14 Å"}, "shortest_distances_of_other_pairs_Å": {"Li–Al": 2.84, "Li–Mn": 3.64, "Mn–Al": 3.64}, "lowest_mixture_of_other_formulas": [{"formula": "Li3AlF6", "space_group": "C2/c", "share_of_atoms": 0.37, "formation_energy_eV_per_atom": -3.488, "structure_is_from": "the Materials Project"}, {"formula": "MnF2", "space_group": "P4_2/mnm", "share_of_atoms": 0.333, "formation_energy_eV_per_atom": -2.953, "structure_is_from": "the Materials Project"}, {"formula": "AlF3", "space_group": "R-3c", "share_of_atoms": 0.296, "formation_energy_eV_per_atom": -3.886, "structure_is_from": "the Materials Project"}], "energy_above_that_mixture_meV_per_atom": -18}, "measured": ["Measured on LiMnAlF6 (trigonal): density 3.45 g/cm³ (X-ray density)."], "structure": {"cell": {"a": 4.921, "c": 9.101}, "sites": [["Li", "2c", "1/3", "2/3", 0.25], ["Mn", "2b", 0, 0, 0], ["Al", "2d", "2/3", "1/3", 0.25], ["F", "12i", 0.0274, 0.366, 0.6379]], "relaxed_in": "r²SCAN+U (U = 1.7 eV on Mn)", "before_relaxation": {"source": "a calculated one from the Alexandria database", "space_group": "P-31c", "cell": {"a": 5.01, "c": 9.207}, "sites": [["Li", "2c", "1/3", "2/3", 0.25], ["Mn", "2b", 0, 0, 0], ["Al", "2d", "2/3", "1/3", 0.25], ["F", "12i", 0.0302, 0.3664, 0.6377]]}}, "notes_on_the_results": {"notes": ["The lowest orders that were compared lie within 1 meV per magnetic atom of each other, so in this method the crystal would order only below about 10 K, if at all, unless other pairs of spins couple more strongly.", "Through its 6 F, Li shares edges with 3 Al, and corners with 6 Mn. Through its 6 F, Mn shares corners with 6 Li and 6 Al. Through its 6 F, Al shares edges with 3 Li, and corners with 6 Mn.", "The relaxed crystal is itself among the listed phases, one from Alexandria.", "The magnetic order is undecided, since the lowest states are too close to rank with confidence.", "The gap depends on the order: in r²SCAN+U and on the same k-points, another state, with a net moment of 5.0 μB per formula unit, has a gap that is 0.49 eV narrower.", "Occupations of the d shells' natural orbitals, out of 1 for each spin, with U = 1.7 eV on Mn: Mn, majority 1.00 × 5 and minority 0.06 × 2, 0.02 × 3.", "The band gap is direct, at Γ."]}, "run_times": {"relaxation_and_ground_state": ["The learned potential PET-OMat, first guess at the structure, which DFT may not use (18 atoms): 8 s on 4 vCPUs (AMD EPYC).", "r²SCAN+U single point, 6 runs (18 atoms, spin-polarised): from 8 s (75 k-points) to 13 s (96 k-points, light settings) on 4 vCPUs, summing to 66 s.", "r²SCAN+U single point, 7 runs (spin-polarised): from 6 s (36 atoms, 54 k-points, light settings) to 17 s (18 atoms, 256 k-points) on 16 vCPUs, summing to 89 s.", "r²SCAN+U relaxation (18 atoms, 75 k-points, spin-polarised, 5 steps): 22 s on 16 vCPUs (AMD EPYC).", "r²SCAN+U single point with band energies, 2 runs (18 atoms, 256 k-points, spin-polarised): 11 s (bands at 70 k-points) and 19 s (bands at 48 k-points) on 16 vCPUs.", "Together these used 43 vCPU-minutes."]}}